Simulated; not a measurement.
{"formula": "BaCaSi2", "space_group": "Amm2", "property": "plasma frequency and Fermi velocity", "method": {"name": "r²SCAN", "program": "The DFT code and BoltzTraP2 26.3.1", "known_error": "In our tests on 28 metals, its plasma frequencies missed the measured ones by 13% in the median and were mostly too high, most of all in the magnets Fe and FeSn, at 1.7 and 2.6 times the measured."}, "notes": ["BoltzTraP2 interpolated the bands from 288 irreducible k-points. The sums over the Fermi surface are at 300 K, without spin–orbit coupling. The plasma frequency is Drude's, unscreened. All electrons are taken to have one mean free path λ, which isn't calculated. Correlations that make electrons heavier are left out."], "structure": {"cell": {"a": 4.011, "b": 4.733, "c": 11.936}, "sites": [["Ba", "2a", 0, 0, 0], ["Ca", "2b", 0.5, 0, 0.2691], ["Si", "2a", 0, 0, 0.7156], ["Si", "2b", 0.5, 0, 0.5959]], "relaxed_in": "r²SCAN", "starting_structure": "a calculated one from the Open Quantum Materials Database"}, "values": {"plasma_frequency_eV": 2.43, "rms_fermi_velocity_1e5_m_per_s": 4.66, "resistivity_times_mean_free_path_1e-16_ohm_m2": 40.3, "lowest_plasma_frequency_eV": 1.5, "highest_plasma_frequency_eV": 3.19, "resistivity_times_mean_free_path_along_best_axis_1e-16_ohm_m2": 27.4, "resistivity_times_mean_free_path_along_worst_axis_1e-16_ohm_m2": 80.5}, "ground_state": {"method": "r²SCAN", "program": "dft", "energy_above_hull_meV_per_atom": 44, "magnetic_order": "none"}, "notes_on_the_results": {"notes": ["The plasma frequency is 3.19 eV along a, 2.31 along b and 1.50 along c, with a root mean square of 2.43. On their own k-mesh, these sums have 0.30 states per eV and atom at the Fermi level.", "The resistivity times λ is 27.4 × 10⁻¹⁶ Ω m² along a, 39.2 along b and 80.5 along c, with a harmonic mean of 40.3."]}, "run_times": {"this_property": ["r²SCAN single point with band energies, 3 runs (4 atoms, 400 k-points): from 17 s (bands at 115 k-points) to 22 s (bands at 320 k-points) on 4 vCPUs (AMD EPYC), summing to 59 s.", "BoltzTraP2, band interpolation and Boltzmann transport, 2 runs (4 atoms): 2 s (2 bands, 115 irreducible k-points) and 2 s (3 bands, 288 irreducible k-points) on 4 vCPUs (Intel Xeon).", "Together these used 4.2 vCPU-minutes."]}}